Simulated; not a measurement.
{"formula": "Mg4PdBi", "space_group": "C2/c", "property": "relaxed structure and formation energy", "method": {"name": "r²SCAN", "program": "our DFT code", "known_error": "On alloys and other crystals with few anions or none in our tests, it missed measured formation enthalpies by 0.05 eV per atom and volumes by 1.5% on average. Its competing phases and elements may have used any of our builds. Put on one zero, their energies agreed within 0.13 meV per atom in nine of ten, but about one magnetic run in fifty ended in another state."}, "notes": ["A learned potential took the relaxation's first steps, and DFT finished it. No distortion of lower symmetry was looked for, except any that an order of spins or orbitals brings, so the crystal may be unstable against one.", "The values with spin–orbit coupling rest on a further run, with no atom moved. All the others leave it out. In our tests on six compounds, our DFT code and VASP differed by 0.01 eV per atom on average in the coupling's effect on the formation energy.", "The hull is built from a list of measured and predicted phases of these elements, in the same method. Most of those were relaxed by a learned potential and then loosely by DFT, which in a few left the potential's cell as it was.", "In our tests the cohesive energies of 22 transition metals missed by 0.4 eV per atom on average, and a compound carries its elements' errors in proportion.", "Without spin–orbit coupling, which lowers free atoms of Tl, Pb, Bi and Po, the cohesive energy is too high.", "The states at the Fermi level are averaged over about 0.1 eV.", "A label such as Mg1 counts that element's sites, in the structure's order.", "The formation energy is relative to hcp Mg, fcc Pd (ferromagnetic in r²SCAN, unlike the real metal; the moments lower that metal by about 10 meV per Pd atom) and rhombohedral Bi.", "Our list of phases has no other structure of this formula, so none was compared."], "values": {"formation_energy_eV_per_atom": -0.34, "energy_above_hull_meV_per_atom": 68, "cohesive_energy_eV_per_atom": 2.54, "band_gap_eV": 0.0, "states_at_fermi_level_per_eV_per_atom": 0.32, "unenhanced_sommerfeld_coefficient_mJ_per_K2_per_mol_of_atoms": 0.76, "density_g_per_cm3": 4.98, "volume_Å3_per_atom": 22.92, "magnetic_order": "none", "formation_energy_with_spin_orbit_eV_per_atom": -0.328, "band_gap_with_spin_orbit_eV": 0.0, "states_at_fermi_level_with_spin_orbit_per_eV_per_atom": 0.31, "dimensions_of_bonding": 3, "is_polar": false, "nearest_neighbours_Å": {"Mg–Pd": 2.64, "Mg–Bi": 3.01}, "neighbours": {"Mg1": "2 Pd at 2.64 and 2.69 Å (63° apart), 2 Bi at 3.01 and 3.09 Å and 7 Mg at 3.17 to 3.35 Å", "Mg2": "2 Pd at 2.73 Å (62° apart), 7 Mg at 3.17 to 3.45 Å and 3 Bi (1 at 3.17, 1 at 3.24 and 1 at 3.51 Å)", "Pd": "8 Mg (2 at 2.64, 2 at 2.69 and 4 at 2.73 Å) and 2 Pd at 2.80 Å", "Bi": "10 Mg at 3.01 to 3.51 Å"}, "lowest_mixture_of_other_formulas": [{"formula": "Mg5Pd2", "space_group": "P6_3/mmc", "share_of_atoms": 0.583, "formation_energy_eV_per_atom": -0.468, "structure_is_from": "the Materials Project"}, {"formula": "Mg3Bi2", "space_group": "Ia-3", "share_of_atoms": 0.417, "formation_energy_eV_per_atom": -0.324, "structure_is_from": "the Materials Project"}], "energy_above_that_mixture_meV_per_atom": 68}, "structure": {"cell": {"a": 8.089, "b": 12.712, "c": 5.605, "beta": 107.38}, "sites": [["Mg", "8f", 0.1046, 0.1666, 0.0477], ["Mg", "8f", 0.2227, 0.4251, 0.376], ["Pd", "4e", 0, 0.0022, 0.25], ["Bi", "4e", 0, 0.6344, 0.25]], "relaxed_in": "r²SCAN", "before_relaxation": {"source": "a calculated one from the Alexandria database", "space_group": "C2/c", "cell": {"a": 8.243, "b": 12.597, "c": 5.653, "beta": 109.56}, "sites": [["Mg", "8f", 0.104, 0.1707, 0.0561], ["Mg", "8f", 0.2256, 0.4163, 0.366], ["Pd", "4e", 0, 0.0013, 0.25], ["Bi", "4e", 0, 0.627, 0.25]]}}, "notes_on_the_results": {"notes": ["No moments survive from a start with parallel spins."]}, "run_times": {"relaxation_and_ground_state": ["The learned potential PET-MAD, first guess at the structure, which DFT may not use (12 atoms): 9 s on 4 vCPUs (Intel Xeon).", "Our DFT code, r²SCAN single point, 2 runs (12 atoms): 16 s (135 k-points, light settings) and 23 s (36 k-points, spin-polarised) on 4 vCPUs (AMD EPYC).", "Our DFT code, r²SCAN single point, 2 runs (12 atoms): 13 s (360 k-points) and 13 s (135 k-points, spin-polarised, light settings) on 16 vCPUs (AMD EPYC).", "Our DFT code, r²SCAN relaxation (12 atoms, 175 k-points, 8 steps): 24 s on 16 vCPUs (AMD EPYC).", "Our DFT code, r²SCAN single point with band energies (12 atoms, 200 k-points, bands at 222 k-points): 15 s on 16 vCPUs (AMD EPYC).", "Our DFT code, r²SCAN single point with density of states (12 atoms, 80 k-points, 640-point k-mesh for the density of states): 7 s on 16 vCPUs (AMD EPYC).", "Our DFT code, r²SCAN+SOC single point with density of states (12 atoms, 80 k-points, 640-point k-mesh for the density of states): 47 s on 16 vCPUs (AMD EPYC).", "Together these used 35 vCPU-minutes."]}}